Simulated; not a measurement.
{"series": "A film of a tetragonal (P4mm) perovskite-type crystal (001), 16 cation planes thick, ending in BO₂ below and AO above, at the polar bulk's lattice, between TiC(001) electrodes", "what_changes": "the film", "about": "These values are gathered from the members' own records, and the series may have further members that aren't given here. A pair of members is compared in the methods that have both. The methods disagree on it if two put it in opposite orders, each by more than any stated margin, and it's otherwise too close to tell if one is within that margin. Signs are counted likewise. A percentage is null where the mean size is within the margin. Agreement between methods doesn't show that they're right.", "quantities": [{"quantity": "the electron barrier at the top electrode, with the polarisation pointing towards it, with HSE06's band edges, in eV", "methods_and_checks": ["Each is a shorted, periodic stack at 0 K, relaxed in r²SCAN+rVV10 in VASP from one domain, with interfaces that the learned potential PET-MAD proposed. The other methods are single points on that structure. The electrodes are strained onto the film, by amounts and in cells that can differ between members. An alloy is one ordered arrangement. A stack with an electrode of pure Fe, Co or Ni has collinear spin, and any other has no spin, even if it's magnetic. A barrier is the distance from the Fermi level to the film's band edge, extrapolated to its outermost cations along the straight line of the electrostatic potential at its middle's atoms, whose slope is the field. In a polar (001) fluorite that line is fitted with a tail from each face, which falls to 31% a plane, so its field is the one that the middle would have without the faces' distortions. The values with HSE06's edges are r²SCAN+rVV10's, moved by HSE06's shift of the edge in the film's bulk, so for one bulk their changes are r²SCAN+rVV10's own. These ideal interfaces miss our marks against measured ones, which are rough, oxidised and full of defects. Our 52 barriers with HSE06's edges are a mean of 0.6 eV (28%) off, counting three that we couldn't calculate as wholly wrong, and their changes between electrodes 0.47 eV (94%), with 71% of signs right. In GaN the Fermi level always came out too near the valence band, by up to 1.2 eV. In our own tests, HSE06 in the whole stack differed from its edges alone by a mean of 0.15 eV, and by up to 0.7 (25%). An electrode twice as thick moved two stacks' barriers by up to 0.07 eV (3%), and Quantum ESPRESSO matched VASP's PBEsol barriers to a mean of 0.01 eV (under 1%). Faces of nearly the same energy can have very different barriers, and the search can miss a lower one. Between HfO₂, Hf₀.₅Zr₀.₅O₂ and ZrO₂ on one electrode, beyond the usual shift between those films, 30% of the barriers differed by over 0.25 eV (14% of their mean), and the worst by 2.5 eV, which can reverse the change on switching. So such a difference may come from the face that was found, and not from the film or electrode."]}, {"quantity": "the electron barrier at the top electrode, with the polarisation pointing towards it, in eV", "methods_and_checks": ["Each is a shorted, periodic stack at 0 K, relaxed in r²SCAN+rVV10 in VASP from one domain, with interfaces that the learned potential PET-MAD proposed. The other methods are single points on that structure. The electrodes are strained onto the film, by amounts and in cells that can differ between members. An alloy is one ordered arrangement. A stack with an electrode of pure Fe, Co or Ni has collinear spin, and any other has no spin, even if it's magnetic. A barrier is the distance from the Fermi level to the film's band edge, extrapolated to its outermost cations along the straight line of the electrostatic potential at its middle's atoms, whose slope is the field. In a polar (001) fluorite that line is fitted with a tail from each face, which falls to 31% a plane, so its field is the one that the middle would have without the faces' distortions. These ideal interfaces miss our marks against measured ones, which are rough, oxidised and full of defects. Our 52 barriers with HSE06's edges are a mean of 0.6 eV (28%) off, counting three that we couldn't calculate as wholly wrong, and their changes between electrodes 0.47 eV (94%), with 71% of signs right. In GaN the Fermi level always came out too near the valence band, by up to 1.2 eV. In our own tests, HSE06 in the whole stack differed from its edges alone by a mean of 0.15 eV, and by up to 0.7 (25%). An electrode twice as thick moved two stacks' barriers by up to 0.07 eV (3%), and Quantum ESPRESSO matched VASP's PBEsol barriers to a mean of 0.01 eV (under 1%). Faces of nearly the same energy can have very different barriers, and the search can miss a lower one. Between HfO₂, Hf₀.₅Zr₀.₅O₂ and ZrO₂ on one electrode, beyond the usual shift between those films, 30% of the barriers differed by over 0.25 eV (14% of their mean), and the worst by 2.5 eV, which can reverse the change on switching. So such a difference may come from the face that was found, and not from the film or electrode."]}, {"quantity": "the electron barrier at the top electrode, with the polarisation pointing away from it, with HSE06's band edges, in eV", "methods_and_checks": ["Each is a shorted, periodic stack at 0 K, relaxed in r²SCAN+rVV10 in VASP from one domain, with interfaces that the learned potential PET-MAD proposed. The other methods are single points on that structure. The electrodes are strained onto the film, by amounts and in cells that can differ between members. An alloy is one ordered arrangement. A stack with an electrode of pure Fe, Co or Ni has collinear spin, and any other has no spin, even if it's magnetic. A barrier is the distance from the Fermi level to the film's band edge, extrapolated to its outermost cations along the straight line of the electrostatic potential at its middle's atoms, whose slope is the field. In a polar (001) fluorite that line is fitted with a tail from each face, which falls to 31% a plane, so its field is the one that the middle would have without the faces' distortions. The values with HSE06's edges are r²SCAN+rVV10's, moved by HSE06's shift of the edge in the film's bulk, so for one bulk their changes are r²SCAN+rVV10's own. These ideal interfaces miss our marks against measured ones, which are rough, oxidised and full of defects. Our 52 barriers with HSE06's edges are a mean of 0.6 eV (28%) off, counting three that we couldn't calculate as wholly wrong, and their changes between electrodes 0.47 eV (94%), with 71% of signs right. In GaN the Fermi level always came out too near the valence band, by up to 1.2 eV. In our own tests, HSE06 in the whole stack differed from its edges alone by a mean of 0.15 eV, and by up to 0.7 (25%). An electrode twice as thick moved two stacks' barriers by up to 0.07 eV (3%), and Quantum ESPRESSO matched VASP's PBEsol barriers to a mean of 0.01 eV (under 1%). Faces of nearly the same energy can have very different barriers, and the search can miss a lower one. Between HfO₂, Hf₀.₅Zr₀.₅O₂ and ZrO₂ on one electrode, beyond the usual shift between those films, 30% of the barriers differed by over 0.25 eV (14% of their mean), and the worst by 2.5 eV, which can reverse the change on switching. So such a difference may come from the face that was found, and not from the film or electrode."]}, {"quantity": "the electron barrier at the top electrode, with the polarisation pointing away from it, in eV", "methods_and_checks": ["Each is a shorted, periodic stack at 0 K, relaxed in r²SCAN+rVV10 in VASP from one domain, with interfaces that the learned potential PET-MAD proposed. The other methods are single points on that structure. The electrodes are strained onto the film, by amounts and in cells that can differ between members. An alloy is one ordered arrangement. A stack with an electrode of pure Fe, Co or Ni has collinear spin, and any other has no spin, even if it's magnetic. A barrier is the distance from the Fermi level to the film's band edge, extrapolated to its outermost cations along the straight line of the electrostatic potential at its middle's atoms, whose slope is the field. In a polar (001) fluorite that line is fitted with a tail from each face, which falls to 31% a plane, so its field is the one that the middle would have without the faces' distortions. These ideal interfaces miss our marks against measured ones, which are rough, oxidised and full of defects. Our 52 barriers with HSE06's edges are a mean of 0.6 eV (28%) off, counting three that we couldn't calculate as wholly wrong, and their changes between electrodes 0.47 eV (94%), with 71% of signs right. In GaN the Fermi level always came out too near the valence band, by up to 1.2 eV. In our own tests, HSE06 in the whole stack differed from its edges alone by a mean of 0.15 eV, and by up to 0.7 (25%). An electrode twice as thick moved two stacks' barriers by up to 0.07 eV (3%), and Quantum ESPRESSO matched VASP's PBEsol barriers to a mean of 0.01 eV (under 1%). Faces of nearly the same energy can have very different barriers, and the search can miss a lower one. Between HfO₂, Hf₀.₅Zr₀.₅O₂ and ZrO₂ on one electrode, beyond the usual shift between those films, 30% of the barriers differed by over 0.25 eV (14% of their mean), and the worst by 2.5 eV, which can reverse the change on switching. So such a difference may come from the face that was found, and not from the film or electrode."], "members": [{"member": "BaTiO₃", "note": "Its cell has 16 Å², with an electrode strained by up to 8%. It has doubts on the k-mesh and a band edge that may pin a lower method. ", "r²SCAN+rVV10": -0.15, "PBEsol": -0.17, "RPBE": -0.16, "TASK": -0.13}, {"member": "KNbO₃", "note": "Its cell has 16 Å², with an electrode strained by up to 8%. It has doubts on the k-mesh. ", "PBEsol": 0.06, "LDA": 0.04, "TASK": 0.33}, {"member": "PbZr₀.₅Ti₀.₅O₃", "note": "Its cell has 32 Å², with an electrode strained by up to 8%. It has no rotation axis, so its faces can slide as they relax. It has doubts on the k-mesh. ", "r²SCAN+rVV10": 1.5, "PBEsol": 1.32, "LDA": 1.26, "RPBE": 1.37, "TASK": 1.8}]}, {"quantity": "the upward polarisation in the film's middle, as a share of the bulk's at the same strain, after relaxing from the upward state", "methods_and_checks": ["Each is a shorted, periodic stack at 0 K, relaxed in r²SCAN+rVV10 in VASP from one domain, with interfaces that the learned potential PET-MAD proposed. The other methods are single points on that structure. The electrodes are strained onto the film, by amounts and in cells that can differ between members. An alloy is one ordered arrangement. A stack with an electrode of pure Fe, Co or Ni has collinear spin, and any other has no spin, even if it's magnetic. The barriers' changes on switching also miss our mark. Eight are a mean of 0.7 eV (130%) from measured ones, which is worse than guessing no change. SrRuO₃'s screening length on BaTiO₃ is 2.1 and 3.4 times two measured ones. An electrode twice as thick moved two stacks' changes by 0.05 eV (14 and 10%). Faces of nearly the same energy can have very different barriers, and the search can miss a lower one. Between HfO₂, Hf₀.₅Zr₀.₅O₂ and ZrO₂ on one electrode, beyond the usual shift between those films, 30% of the barriers differed by over 0.25 eV (14% of their mean), and the worst by 2.5 eV, which can reverse the change on switching. So such a difference may come from the face that was found, and not from the film or electrode."], "members": [{"member": "BaTiO₃", "note": "Its cell has 16 Å², with an electrode strained by up to 8%. It has doubts on the k-mesh and a band edge that may pin a lower method. "}, {"member": "KNbO₃", "note": "Its cell has 16 Å², with an electrode strained by up to 8%. It has doubts on the k-mesh. ", "r²SCAN+rVV10": 0.69}, {"member": "PbZr₀.₅Ti₀.₅O₃", "note": "Its cell has 32 Å², with an electrode strained by up to 8%. It has no rotation axis, so its faces can slide as they relax. It has doubts on the k-mesh. ", "r²SCAN+rVV10": 0.9}]}, {"quantity": "the downward polarisation in the film's middle, as a share of the bulk's at the same strain, after relaxing from the downward state", "methods_and_checks": ["Each is a shorted, periodic stack at 0 K, relaxed in r²SCAN+rVV10 in VASP from one domain, with interfaces that the learned potential PET-MAD proposed. The other methods are single points on that structure. The electrodes are strained onto the film, by amounts and in cells that can differ between members. An alloy is one ordered arrangement. A stack with an electrode of pure Fe, Co or Ni has collinear spin, and any other has no spin, even if it's magnetic. The barriers' changes on switching also miss our mark. Eight are a mean of 0.7 eV (130%) from measured ones, which is worse than guessing no change. SrRuO₃'s screening length on BaTiO₃ is 2.1 and 3.4 times two measured ones. An electrode twice as thick moved two stacks' changes by 0.05 eV (14 and 10%). Faces of nearly the same energy can have very different barriers, and the search can miss a lower one. Between HfO₂, Hf₀.₅Zr₀.₅O₂ and ZrO₂ on one electrode, beyond the usual shift between those films, 30% of the barriers differed by over 0.25 eV (14% of their mean), and the worst by 2.5 eV, which can reverse the change on switching. So such a difference may come from the face that was found, and not from the film or electrode."], "members": [{"member": "BaTiO₃", "note": "Its cell has 16 Å², with an electrode strained by up to 8%. It has doubts on the k-mesh and a band edge that may pin a lower method. ", "r²SCAN+rVV10": 0.98}, {"member": "KNbO₃", "note": "Its cell has 16 Å², with an electrode strained by up to 8%. It has doubts on the k-mesh. ", "r²SCAN+rVV10": 0.44}, {"member": "PbZr₀.₅Ti₀.₅O₃", "note": "Its cell has 32 Å², with an electrode strained by up to 8%. It has no rotation axis, so its faces can slide as they relax. It has doubts on the k-mesh. ", "r²SCAN+rVV10": 0.85}]}, {"quantity": "the top electrode's electron barrier with the polarisation pointing away from it, less that with it pointing towards it, in eV", "methods_and_checks": ["Each is a shorted, periodic stack at 0 K, relaxed in r²SCAN+rVV10 in VASP from one domain, with interfaces that the learned potential PET-MAD proposed. The other methods are single points on that structure. The electrodes are strained onto the film, by amounts and in cells that can differ between members. An alloy is one ordered arrangement. A stack with an electrode of pure Fe, Co or Ni has collinear spin, and any other has no spin, even if it's magnetic. A barrier is the distance from the Fermi level to the film's band edge, extrapolated to its outermost cations along the straight line of the electrostatic potential at its middle's atoms, whose slope is the field. In a polar (001) fluorite that line is fitted with a tail from each face, which falls to 31% a plane, so its field is the one that the middle would have without the faces' distortions. A cubic electrode on a perovskite starts from one registry in both polarities, and otherwise each polarity has its own lowest interfaces. A change in their bonding can outweigh the imperfect screening, and reverse the sign. The barriers' changes on switching also miss our mark. Eight are a mean of 0.7 eV (130%) from measured ones, which is worse than guessing no change. SrRuO₃'s screening length on BaTiO₃ is 2.1 and 3.4 times two measured ones. An electrode twice as thick moved two stacks' changes by 0.05 eV (14 and 10%). Faces of nearly the same energy can have very different barriers, and the search can miss a lower one. Between HfO₂, Hf₀.₅Zr₀.₅O₂ and ZrO₂ on one electrode, beyond the usual shift between those films, 30% of the barriers differed by over 0.25 eV (14% of their mean), and the worst by 2.5 eV, which can reverse the change on switching. So such a difference may come from the face that was found, and not from the film or electrode."]}, {"quantity": "the top electrode's effective screening length, in Å", "methods_and_checks": ["Each is a shorted, periodic stack at 0 K, relaxed in r²SCAN+rVV10 in VASP from one domain, with interfaces that the learned potential PET-MAD proposed. The other methods are single points on that structure. The electrodes are strained onto the film, by amounts and in cells that can differ between members. An alloy is one ordered arrangement. A stack with an electrode of pure Fe, Co or Ni has collinear spin, and any other has no spin, even if it's magnetic. A barrier is the distance from the Fermi level to the film's band edge, extrapolated to its outermost cations along the straight line of the electrostatic potential at its middle's atoms, whose slope is the field. In a polar (001) fluorite that line is fitted with a tail from each face, which falls to 31% a plane, so its field is the one that the middle would have without the faces' distortions. The effective screening length is ε₀ times the barrier's change on switching, over the displacement field's. A cubic electrode on a perovskite starts from one registry in both polarities, and otherwise each polarity has its own lowest interfaces. A change in their bonding can outweigh the imperfect screening, and reverse the sign. The barriers' changes on switching also miss our mark. Eight are a mean of 0.7 eV (130%) from measured ones, which is worse than guessing no change. SrRuO₃'s screening length on BaTiO₃ is 2.1 and 3.4 times two measured ones. An electrode twice as thick moved two stacks' changes by 0.05 eV (14 and 10%). Faces of nearly the same energy can have very different barriers, and the search can miss a lower one. Between HfO₂, Hf₀.₅Zr₀.₅O₂ and ZrO₂ on one electrode, beyond the usual shift between those films, 30% of the barriers differed by over 0.25 eV (14% of their mean), and the worst by 2.5 eV, which can reverse the change on switching. So such a difference may come from the face that was found, and not from the film or electrode."]}, {"quantity": "the built-in voltage, as the top's electron barrier less the bottom's at no displacement field, in V", "methods_and_checks": ["Each is a shorted, periodic stack at 0 K, relaxed in r²SCAN+rVV10 in VASP from one domain, with interfaces that the learned potential PET-MAD proposed. The other methods are single points on that structure. The electrodes are strained onto the film, by amounts and in cells that can differ between members. An alloy is one ordered arrangement. A stack with an electrode of pure Fe, Co or Ni has collinear spin, and any other has no spin, even if it's magnetic. A barrier is the distance from the Fermi level to the film's band edge, extrapolated to its outermost cations along the straight line of the electrostatic potential at its middle's atoms, whose slope is the field. In a polar (001) fluorite that line is fitted with a tail from each face, which falls to 31% a plane, so its field is the one that the middle would have without the faces' distortions. The four built-in voltages that we checked against measurements were a mean of 1.3 V (about 190%) off, and two had the wrong sign. Faces of nearly the same energy can have very different barriers, and the search can miss a lower one. Between HfO₂, Hf₀.₅Zr₀.₅O₂ and ZrO₂ on one electrode, beyond the usual shift between those films, 30% of the barriers differed by over 0.25 eV (14% of their mean), and the worst by 2.5 eV, which can reverse the change on switching. So such a difference may come from the face that was found, and not from the film or electrode."]}, {"quantity": "the energy polarised upwards less downwards, in J/m²", "methods_and_checks": ["Each is a shorted, periodic stack at 0 K, relaxed in r²SCAN+rVV10 in VASP from one domain, with interfaces that the learned potential PET-MAD proposed. The other methods are single points on that structure. The electrodes are strained onto the film, by amounts and in cells that can differ between members. An alloy is one ordered arrangement. A stack with an electrode of pure Fe, Co or Ni has collinear spin, and any other has no spin, even if it's magnetic. These energies have no measured values to be checked against. Faces of nearly the same energy can have very different barriers, and the search can miss a lower one. Between HfO₂, Hf₀.₅Zr₀.₅O₂ and ZrO₂ on one electrode, beyond the usual shift between those films, 30% of the barriers differed by over 0.25 eV (14% of their mean), and the worst by 2.5 eV, which can reverse the change on switching. So such a difference may come from the face that was found, and not from the film or electrode."]}]}